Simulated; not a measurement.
{"formula": "SrCuSn2", "space_group": "Cmcm", "property": "dilute substitutional solute", "of": {"solute": "Ru"}, "method": {"name": "r²SCAN supercell, relaxed in a fixed cell and corrected for its strain", "program": "dft", "known_error": "In pure non-magnetic metals, plain r²SCAN missed 22 measured heats of solution by 0.13 eV on average and up to 0.5, 32 changes of volume by 0.6 Å³ and up to 3.8, with transition metals' the worst, and 18 bindings with a vacancy by 0.07 eV and up to 0.2, and all three heats at saturation were 0.3 to 0.7 eV too high; no compound was checked."}, "notes": ["One atom of Ru took the place of one of Cu or Sn or Sr in a supercell of 48 atoms that repeats every 10.3 Å, and the atoms were relaxed in the fixed cell. Each of four unlike sites was calculated.", "An element's sites are numbered in the order in which the structure lists them.", "The values leave out spin–orbit coupling."], "structure": {"cell": {"a": 4.616, "b": 19.429, "c": 4.543}, "sites": [["Sr", "4c", 0, 0.1084, 0.25], ["Cu", "4c", 0, 0.3244, 0.25], ["Sn", "4c", 0, 0.4566, 0.25], ["Sn", "4c", 0, 0.7496, 0.25]], "relaxed_in": "r²SCAN", "starting_structure": "a measured one from the Crystallography Open Database"}, "values": {"replaces": "Cu", "heat_of_solution_from_its_element_eV": 0.19, "chemical_potential_of_the_replaced_atom_for_that_heat_from_its_element_eV": -0.06, "heat_of_solution_at_saturation_eV": 0.24, "change_of_volume_Å3_per_solute_atom": 0.9}, "ground_state": {"method": "r²SCAN", "program": "dft", "energy_above_hull_meV_per_atom": 0, "magnetic_order": "none"}, "notes_on_the_results": {"notes": ["Its heat of solution on Cu is 0.19 eV, counted from hcp Ru (space group P6_3/mmc). That is for the growth of the host that favours the solute most, with a chemical potential, counted from the element at 0 K, of −0.06 eV for Cu, in equilibrium with solid SrSn₂ (structure by analogy). The heat would be 1.56 eV on Sn2, 2.00 eV on Sr and 2.19 eV on Sn1, in the growth that favours each. So those differences needn't be site preferences. The Ru prefers the site of Cu to that of Sn2 by 1.64 eV where the host is grown poorest in Cu, the site of Cu to that of Sn2 by 1.32 eV where it is poorest in Sn, and the site of Cu to that of Sn2 by 1.61 eV where it is poorest in Sr. At saturation the heat on Cu is 0.24 eV, with chemical potentials, counted from the elements at 0 K, of 0.00 eV for Ru and −0.01 eV for Cu, in equilibrium with elemental Ru, solid SrSn from the Materials Project and solid SrRu₄Sn₆ from OQMD. That heat depends on how stable solid SrRu₄Sn₆ really is, for which only a predicted structure was used. The higher the heat at saturation, the less dissolves.", "With the Ru on Cu, relaxing moves the nearest atoms: 5 Sn by between 0.10 Å inwards and 0.02 Å outwards. The Ru ends 0.12 Å off the site, and as nearest neighbours has 5 Sn at 2.59 to 2.68 Å. By the cell's stress and the host's bulk modulus, each atom of Ru would swell the crystal by 0.9 Å³, or 4% of a mean atom's volume. The Ru has next to no moment.", "On Sn2 the Ru would change the volume by −16.2 Å³, has next to no moment, and has 4 Cu at 2.62 to 2.66 Å and 4 Sn at 2.98 to 3.03 Å. On Sr it would change the volume by −13.1 Å³, ends 1.80 Å off the site, has next to no moment, and has 6 Sn at 2.74 to 2.82 Å. On Sn1 it would change the volume by −10.0 Å³, has a moment of 1.10 μB, and has 1 Cu at 2.51 Å and 2 Sn at 2.60 Å.", "No site between the atoms was calculated. Each cell was relaxed again after the Ru had been pushed 0.3 Å off its place, so that no symmetry could hold it. That gained no more than 0.02 eV. A lower form may still have been missed. Zero-point motion and the entropy of vibrations are left out."]}, "run_times": {"this_property": ["Choice of a supercell: 2 s on 16 vCPUs (Intel Xeon).", "r²SCAN single point, 11 runs: from 45 s (8 atoms, 864 k-points) to 11 min (48 atoms, 144 k-points, spin-polarised) on 16 vCPUs, summing to 35 min.", "r²SCAN relaxation in a fixed cell, 13 runs (48 atoms, 12 k-points): from 39 s (4 steps) to 2.4 min (spin-polarised, 6 steps) on 16 vCPUs (AMD EPYC), summing to 16 min.", "Together these used 13 vCPU-hours.", "Its runs, timed or not, include those on the perfect crystal, but not any shared ones behind its elements' energies and its competing phases."]}}